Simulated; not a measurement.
{"formula": "Cs2KNpO4", "space_group": "P2/m", "property": "effective masses", "method": {"name": "r²SCAN without spin–orbit coupling or phonons, as the bare bands' conductivity masses, averaged over each edge's carriers at 300 K", "program": "The DFT code and BoltzTraP2 26.3.1"}, "notes": ["A carrier's mass is the harmonic mean over directions.", "The distance to the next band is the least at one k-point, among the states within 0.1 eV of the edge.", "A density-of-states mass is that of one band with both spins which would hold as many carriers.", "The moments are held in their order, which a real crystal may have lost at 300 K. Another order, even of nearly the same energy, can halve or double a heavy mass.", "Values are capped at 50 mₑ. A heavier mass is only rough, and the interpolation's noise can make it far too light.", "In reality an actinide's 5f bands are much changed by spin–orbit coupling and by correlation, which are left out, so the figures for any edge that is made of them are only a rough guide.", "Coordinates of k are in the reciprocal axes of the conventional cell.", "The remaining notes are on the crystal's structure and ground state.", "A partly filled 5f shell has several states in r²SCAN, and a calculation can end in one that is up to 0.1 eV per atom above the lowest, with another gap and another ranking of the magnetic orders.", "The ground state's moments on neptunium are the spins alone, without the orbital moments that spin–orbit coupling brings. The real moments on neptunium, and their order, may be quite different, or they may vanish.", "r²SCAN puts the filled 5f levels of neptunium too high and the empty ones too low, so the real gap may be much wider than r²SCAN's, as it was by 1.5 to 2 eV in our tests of three dioxides.", "With spin–orbit coupling a gap in r²SCAN is usually too narrow, so it needn't be nearer the real one than the gap without.", "r²SCAN can choose the wrong magnetic order, or give one to a crystal that really has none."], "caution": "Some of these results are doubtful; see the notes after them.", "structure": {"cell": {"a": 6.675, "b": 3.648, "c": 7.215, "beta": 110.88}, "sites": [["Cs", "1a", 0, 0, 0], ["Cs", "1e", 0.5, 0.5, 0], ["K", "1f", 0, 0.5, 0.5], ["Np", "1g", 0.5, 0, 0.5], ["O", "2m", 0.3143, 0, 0.6598], ["O", "2n", 0.3102, 0.5, 0.3191]], "relaxed_in": "r²SCAN", "starting_structure": "a calculated one from the Alexandria database"}, "values": {"electron_mass_mₑ": 1.8, "electron_masses_by_direction_mₑ": {"along a": 1.0, "along b": 1.7, "normal to the ab plane": 11}, "electron_density_of_states_mass_mₑ": 2.0, "effective_density_of_conduction_states_at_300_K_per_cm3": 6.9e+19, "conduction_bottom_at": "zone-boundary point k = (0.5, 0.5, −0.5)", "distance_to_the_next_conduction_band_of_its_spin_eV": 0.12, "distance_to_the_conduction_bottom_of_the_other_spin_eV": 0.01, "hole_mass_mₑ": 12, "hole_masses_by_direction_mₑ": {"along b": 4.3, "at 8° from the normal to the ab plane": "over 50", "at 8° from a": "over 50"}, "hole_density_of_states_mass_mₑ": 8.4, "effective_density_of_valence_states_at_300_K_per_cm3": 6.1e+20, "valence_top_at": "Γ", "distance_to_the_next_valence_band_of_its_spin_eV": 0.49, "distance_to_the_valence_top_of_the_other_spin_eV": 1.65}, "ground_state": {"method": "r²SCAN", "program": "dft", "energy_above_hull_meV_per_atom": 46, "magnetic_order": "ferromagnetic", "kind_of_order_is_decided_in_this_method": false}, "notes_on_the_results": {"notes": ["Holes, whose edge lies at Γ: 4.29 mₑ along b, 120 at 8° from the normal to the ab plane and 460 at 8° from a, with a harmonic mean of 12.3. Their density-of-states mass, that of one band with both spins which would hold as many carriers as all their valleys do, is 8.40 mₑ. At the edge's own wavevector, the next band of its spin lies 0.58 eV lower. Among the states within 0.1 eV of the edge, that vertical distance falls to about 0.49 eV. The other spin's edge lies about 1.65 eV lower.", "HSE06 puts the valence top at zone-boundary point k = (0.5, 0.5, −0.5), so the holes' masses may differ from these.", "The gap of these bands, 1.16 eV, is well under HSE06's, 2.92, so their edges may be other states than the real ones, or have other shapes.", "The remaining notes are on the crystal's structure and ground state.", "The magnetic order is undecided, since the lowest states are too close to rank with confidence."], "on_the_method": {"known_error": "We have no test on magnets or on bands as narrow as its holes', whose masses depend strongly on the functional, and whose real carriers often hop as small polarons."}}, "run_times": {"this_property": ["r²SCAN single point with band energies, 5 runs (8 atoms, 240 k-points, spin-polarised): from 27 s (bands at 98 k-points) to 47 s (bands at 320 k-points) on 16 vCPUs (Intel Xeon), summing to 2.9 min.", "BoltzTraP2, band interpolation and Boltzmann transport (8 atoms, 7 bands, 612 irreducible k-points): 11 s on 4 vCPUs (AMD EPYC).", "Together these used 47 vCPU-minutes."]}}